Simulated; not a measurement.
{"formula": "Ni6InSb", "space_group": "Pmm2", "property": "plasma frequency and Fermi velocity", "method": {"name": "r²SCAN", "program": "The DFT code and BoltzTraP2 26.3.1", "known_error": "In our tests on 28 metals, its plasma frequencies missed the measured ones by 13% in the median and were mostly too high, most of all in the magnets Fe and FeSn, at 1.7 and 2.6 times the measured."}, "notes": ["BoltzTraP2 interpolated the bands from 330 irreducible k-points. The sums over the Fermi surface are at 300 K, without spin–orbit coupling. The plasma frequency is Drude's, unscreened. All electrons are taken to have one mean free path λ, which isn't calculated. Correlations that make electrons heavier are left out."], "caution": "The crystal's structure or ground state is in some doubt; see the notes after the results.", "structure": {"cell": {"a": 4.225, "b": 5.29, "c": 4.486}, "sites": [["Ni", "1a", 0, 0, 0], ["Ni", "1d", 0.5, 0.5, 0.3951], ["Ni", "2g", 0, 0.247, 0.5224], ["Ni", "2h", 0.5, 0.2432, 0.8621], ["In", "1b", 0, 0.5, 0.0204], ["Sb", "1c", 0.5, 0, 0.3627]], "relaxed_in": "r²SCAN", "starting_structure": "a calculated one, made by putting other elements into a structure from the Materials Project or the Crystallography Open Database and relaxing it with the learned potential PET-OMat"}, "values": {"plasma_frequency_eV": 4.13, "rms_fermi_velocity_1e5_m_per_s": 3.71, "resistivity_times_mean_free_path_1e-16_ohm_m2": 11.1, "lowest_plasma_frequency_eV": 3.59, "highest_plasma_frequency_eV": 4.51, "resistivity_times_mean_free_path_along_best_axis_1e-16_ohm_m2": 9.24, "resistivity_times_mean_free_path_along_worst_axis_1e-16_ohm_m2": 15.4}, "ground_state": {"method": "r²SCAN", "program": "dft", "energy_above_hull_meV_per_atom": 40, "magnetic_order": "none"}, "notes_on_the_results": {"notes": ["The plasma frequency is 4.51 eV along a, 4.23 along c and 3.59 along b, with a root mean square of 4.13. On their own k-mesh, these sums have 0.59 states per eV and atom at the Fermi level.", "The resistivity times λ is 9.24 × 10⁻¹⁶ Ω m² along a, 10.2 along c and 15.4 along b, with a harmonic mean of 11.1.", "The remaining notes are on the crystal's structure and ground state.", "Another structure of this formula, one from Alexandria in space group P4/mmm, lies 5 meV per atom below the crystal."]}, "run_times": {"this_property": ["r²SCAN single point with band energies (8 atoms, 480 k-points, bands at 140 k-points): 37 s on 4 vCPUs (AMD EPYC).", "r²SCAN single point with band energies, 2 runs (8 atoms, 480 k-points): 16 s (bands at 330 k-points) and 21 s (bands at 320 k-points) on 16 vCPUs (AMD EPYC).", "BoltzTraP2, band interpolation and Boltzmann transport, 2 runs (8 atoms, 9 bands): 6 s (140 irreducible k-points) and 7 s (330 irreducible k-points) on 4 vCPUs (AMD EPYC).", "Together these used 13 vCPU-minutes."]}}